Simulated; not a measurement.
{"formula": "NaTl2NpBr6", "space_group": "P2_1/c", "property": "Bader charges", "method": {"name": "r²SCAN+U (U = 1 eV on Np), with Bader's analysis of the density", "program": "our DFT code", "known_error": "In our tests on over 100 crystals, our DFT code's and VASP's mean charges of an element differed by 0.01 e in the median, and by about 0.3 e at most, in perchlorates, where our DFT code's match a calculation with all the electrons."}, "notes": ["A Bader charge is not an oxidation state: in a salt it's usually smaller, and in an alloy it also counts how the atoms share the space.", "Our own script averages the atoms' charges, and gives any maximum of the density on a bond between two like atoms of a non-metal or metalloid to those atoms.", "The values leave out spin–orbit coupling.", "The remaining notes are on the crystal's structure and ground state.", "The ground state's moments on neptunium are the spins alone, without the orbital moments that spin–orbit coupling brings. The real moments on neptunium, and their order, may be quite different, or they may vanish.", "With spin–orbit coupling a gap in r²SCAN+U is usually too narrow, so it needn't be nearer the real one than the gap without.", "r²SCAN+U can choose the wrong magnetic order, or give one to a crystal that really has none."], "caution": "The crystal's structure or ground state is in some doubt; see the notes after the results.", "values": {"mean_charges_e": {"Na": 0.88, "Tl": 0.72, "Np": 1.99, "Br": -0.72}, "mean_basin_volumes_Å3": {"Na": 9.8, "Tl": 33.1, "Np": 22.0, "Br": 41.1}}, "structure": {"cell": {"a": 7.561, "b": 8.24, "c": 13.293, "beta": 123.52}, "sites": [["Na", "2a", 0, 0, 0], ["Tl", "4e", 0.2164, 0.0856, 0.7484], ["Np", "2d", 0.5, 0, 0.5], ["Br", "4e", 0.132, 0.1883, 0.4455], ["Br", "4e", 0.2677, 0.6968, 0.447], ["Br", "4e", 0.3652, 0.0327, 0.2499]], "relaxed_in": "r²SCAN+U (U = 1 eV on Np)", "starting_structure": "a calculated one from the Alexandria database"}, "ground_state": {"method": "r²SCAN+U", "program": "our DFT code", "energy_above_hull_meV_per_atom": 24, "magnetic_order": "ferromagnetic", "kind_of_order_is_decided_in_this_method": false}, "notes_on_the_results": {"notes": ["The remaining notes are on the crystal's structure and ground state.", "The magnetic order is undecided, since the lowest states are too close to rank with confidence. The spins lie 7.6 Å or more apart and hardly couple, so they would be paramagnetic at all but the lowest temperatures."]}, "run_times": {"this_property": ["Our DFT code, r²SCAN+U single point with Bader charges (20 atoms, 72 k-points, spin-polarised): 1.8 min on 16 vCPUs (Intel Xeon)."]}}